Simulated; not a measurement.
{"formula": "LaPd2Al", "space_group": "R-3m", "property": "relaxed structure and formation energy", "method": {"name": "r²SCAN", "program": "dft", "known_error": "On alloys and other crystals with few anions or none in our tests, it missed measured formation enthalpies by 0.05 eV per atom and volumes by 1.5% on average. Its competing phases and elements may have used any of our builds. Put on one zero, their energies agreed within 0.13 meV per atom in nine of ten, but about one magnetic run in fifty ended in another state."}, "notes": ["A learned potential took the relaxation's first steps, and DFT finished it. No distortion of lower symmetry was looked for, except any that an order of spins or orbitals brings, so the crystal may be unstable against one.", "The hull is built from a list of measured and predicted phases of these elements, in the same method. Most of those were relaxed by a learned potential and then loosely by DFT, which in a few left the potential's cell as it was.", "In our tests the cohesive energies of 22 transition metals missed by 0.4 eV per atom on average, and a compound carries its elements' errors in proportion.", "The states at the Fermi level are averaged over about 0.1 eV.", "The formation energy is relative to double hcp La, fcc Pd (ferromagnetic in r²SCAN, unlike the real metal; the moments lower that metal by about 10 meV per Pd atom) and fcc Al."], "structure": {"cell": {"a": 4.391, "c": 15.02}, "sites": [["La", "3a", 0, 0, 0], ["Pd", "6c", 0, 0, 0.2075], ["Al", "3b", 0, 0, 0.5]], "relaxed_in": "r²SCAN", "before_relaxation": {"source": "a calculated one from the Alexandria database", "space_group": "R-3m", "cell": {"a": 4.416, "c": 14.986}, "sites": [["La", "3a", 0, 0, 0], ["Pd", "6c", 0, 0, 0.2093], ["Al", "3b", 0, 0, 0.5]]}}, "values": {"formation_energy_eV_per_atom": -0.903, "energy_above_hull_meV_per_atom": 0, "cohesive_energy_eV_per_atom": 4.83, "band_gap_eV": 0.0, "states_at_fermi_level_per_eV_per_atom": 0.53, "unenhanced_sommerfeld_coefficient_mJ_per_K2_per_mol_of_atoms": 1.24, "density_g_per_cm3": 7.52, "volume_Å3_per_atom": 20.9, "magnetic_order": "none", "dimensions_of_bonding": 3, "is_polar": false, "nearest_neighbours_Å": {"Pd–Al": 2.61, "La–Pd": 3.12}, "neighbours": {"La": "8 Pd (2 at 3.12 and 6 at 3.16 Å) and 6 Al at 3.56 Å", "Pd": "3 Al at 2.61 Å, 3 Pd at 2.82 Å and 4 La (1 at 3.12 and 3 at 3.16 Å)", "Al": "6 Pd at 2.61 Å and 6 La at 3.56 Å [distorted icosahedron]"}, "lowest_mixture_of_other_formulas": [{"formula": "LaPd3Al2", "space_group": "Pnma", "share_of_atoms": 0.75, "formation_energy_eV_per_atom": -0.915, "structure_is_from": "OQMD"}, {"formula": "LaPd", "space_group": "Cmcm", "share_of_atoms": 0.25, "formation_energy_eV_per_atom": -0.844, "structure_is_from": "the Materials Project"}], "energy_above_that_mixture_meV_per_atom": -6}, "notes_on_the_results": {"notes": ["Another structure of this formula, one built by analogy with a form of PrPd₂Al, in space group Pnma, lies 2 meV per atom below the crystal, which counts as a tie, and its volume is about 4% smaller.", "The relaxed crystal is itself among the listed phases, one from Alexandria.", "No lower state came from starting with parallel or opposed spins."]}, "run_times": {"relaxation_and_ground_state": ["The learned potential PET-MAD, first guess at the structure, which DFT may not use (4 atoms): 10 s on 4 vCPUs (AMD EPYC).", "r²SCAN single point, 7 runs: from 7 s (4 atoms, 448 k-points, light settings) to 19 s (8 atoms, 256 k-points, spin-polarised, light settings) on 4 vCPUs (Intel Xeon), summing to 70 s.", "r²SCAN single point, 2 runs (8 atoms, spin-polarised, light settings): 8 s (224 k-points) and 14 s (256 k-points) on 16 vCPUs (Intel Xeon).", "r²SCAN relaxation (4 atoms, 675 k-points, 6 steps): 16 s on 4 vCPUs (Intel Xeon).", "r²SCAN relaxation (4 atoms, 2,700 k-points, 5 steps): 18 s on 16 vCPUs (Intel Xeon).", "r²SCAN single point with band energies (4 atoms, 675 k-points, bands at 264 k-points): 16 s on 4 vCPUs (Intel Xeon).", "Together these used 18 vCPU-minutes."]}}